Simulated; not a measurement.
{"defect": "a vacancy of Si", "passivant": "2 H", "place": "3.1 Å into the Si from interface 1, the upper (001) face of Si under HfSiO₄", "stack": "HfSiO₄ on Si(001)", "series": ["H at one Si vacancy (at Si87, a vacancy of Si) in a stack of HfSiO₄ on Si(001), by the number of passivating atoms"], "model": "The clean cell has 234 atoms and is 10.9 × 10.9 Å in the plane. It repeats 17 Å of Si and 16 Å of amorphous HfSiO₄, with no vacuum. The cell is a periodic stack of 17 Å of Si(001), at its own r²SCAN lattice in the plane, and 16 Å of amorphous HfSiO₄, of about 5.5 g/cm³. The channel's two faces have 24 Si–O and 4 Si–H bonds, and 2 Si–Si between their own atoms. The film has just enough oxygen to close every shell. The learned potentials NEP89 and PET-MAD melted the film and cooled it over about 160 ps, with restraints that kept the faces' chosen bonds, the layers and a small dipole, and kept it from crystallising. It was chosen from several such quenches for a clean gap and a weak field in the channel, in r²SCAN. r²SCAN made and undid 24 defects in it, to let it settle, and relaxed its atoms and its period. A real interface has many local structures, and this is only one model.", "method": "Plane-wave PAW DFT in our DFT code, with waves that fade out about a cutoff of 510 eV and end at 561, the one k-point (¼, ¼, ¼) and 0.01 eV of Gaussian smearing. The meta-GGA r²SCAN and the screened hybrid HSE06 each relaxed all the atoms, at a fixed lattice. The learned potential PET-MAD, which knows no charge, relaxed 70 starts of the bare defect and 54 with the passivant, and proposed their forms. Rough neutral single points, and then the relaxed states' orbitals, suggested which charges could be stable with the Fermi level between about -0.3 and 1.4 eV on HSE06's scale below. No charge past ±4 was tried, nor past ±2 in a cell that differs from the clean one only by an O atom or an added H. r²SCAN relaxed the likeliest forms, and any that were built by rule, with the charge +2, +1, 0, −1, −2, −3 or −4 when bare and +4, +3, +2, +1, 0, −1 or −2 with the passivant. In each charge that the bare defect or the passivated one held, it also relaxed any new form among the lowest two that another learned potential found from those forms and 32 or more distortions. For the bare and the passivated defect that search had two rounds, whose starts and forms are counted together, repeats included. The second had more and other distortions, and handed up to twice as many forms to r²SCAN. In the end each charge's Gaussian was moved across the layers from the defect's centre, by its fitted dipole over that charge and by 4 Å at most. The dipole was fitted again there, and that correction is the one used unless it gave a lower energy. The forms were then ranked again. HSE06 relaxed the lowest of them, and further starts. Each charge's lowest state was then solved again with a free spin and a search for lower electronic states. A charge counts only if it stays at the defect, and its periodic images are removed by this study's own solution of Komsa and Pasquarello's model for layered dielectrics. The single points are only of the charges that HSE06 holds. So small a cell can't show a shallow level. A layer's band edges are calculated apart, in the same functional on a k-mesh, and lined up by the potential at its inner atoms. They are the bulk material's, and lack a thin layer's confinement, though a monolayer's are those of the lone sheet. A crystal's have r²SCAN's shift from spin–orbit coupling, which nothing else has, and a glass's lie in the tails of its bands. No energy has vibrations or temperature.", "known_errors": "Against 10 measured activation energies of H₂'s reaction with dangling bonds and of the H's loss, with zero-point terms, HSE06 was 0.35 eV off on average (16% of their size). That missed our marks, but beat predicting no change between like cases. The others' mean misses were: HISS 0.36 eV (17%), r²SCAN 0.39 eV (18%). At the Si and Ge of a channel, its barriers counted from H₂ in the gas were on average 0.33 eV too low (21%), and its energies to free an H atom 0.48 eV too high (18%). Some of the measured barriers count from H₂ dissolved in the oxide, which could move that first error by 0.1 eV (6%) either way. Those are all in Si, SiGe, SiC or SiO₂, and no other material's, passivant's or step's energy was checked. r²SCAN's anharmonic X–H stretches were on average 2.6% from 12 measured ones, some of them on free surfaces. That failed our check, as it did no better between like cases than predicting no change. Against 10 measured levels of dangling bonds at Si and SiC under SiO₂, HSE06 was 0.58 eV off on average (28% of the gap). That failed our check, as it did no better between like cases than predicting no change. On Si its +1/0 levels were on average 0.31 eV too low (28%), and its 0/−1 levels 0.13 eV too high (12%). On SiC those of a C adatom over a second-layer C, which may not be the measured centre, were 2.01 eV too high (62%). Against 46 measured levels of main-group defects in bulk crystals, placed in the middle of such stacks' channels, HSE06 gave a value for 43, and was 0.13 eV off on average (7% of the gap). That missed our marks, but beat predicting no change between like cases. Against 24 measured levels of transition metals placed likewise, HSE06 was 0.18 eV off on average (13% of the gap). That passed our check. Against 9 measured levels in insulators, which are less surely assigned, HSE06 gave a value for 7, and was 0.54 eV off on average (8% of the insulator's calculated gap), mostly too low. That missed our marks, but beat predicting no change between like cases. Against 36 measured valence offsets at insulators, HSE06 was 0.73 eV off on average (36% of their size), mostly too low. That missed our marks, but beat predicting no change between like cases. HSE06's isotropic hyperfine couplings were a median of 22% from 9 measured ones. That missed our marks, but beat predicting no change between like cases. A 4×4 k-mesh moved r²SCAN's formation energies of seven defects by up to 0.03 eV (about 1%) in a stack on Si that is 12 Å wide, and a Si vacancy's by 0.18 eV (about 5%) in one of 11 Å. The search for forms had one round unless the method says two, and it can miss a lower one, above all in a glass. After one round, a harder search put some charge over 0.1 eV lower in r²SCAN in 18 of 70 random defects, by 0.55 eV on average (19% of those formation energies) and up to 1.3. After two, a third round did so in 8 of 50 others, by 0.47 eV on average (23% of those formation energies) and up to 1.0. A state with fewer than two unpaired electrons had our DFT code's light search for lower electronic states, and its standard one lowered none of 180 such states. In 139 defects, VASP's r²SCAN levels on the same structures differed by 0.02 eV on average (0.8% of the first layer's HSE06 gap). In 73 cases drawn at random, a wider search from another seed found a passivated form over 0.1 eV lower in r²SCAN for 21, by up to 3.44 eV (74% of its binding energy). In 69 cases, VASP's r²SCAN binding energy on the same structures differed by 0.03 eV on average (0.5%).", "notes": ["The lone interstitial: In HSE06's charge +1 it brings the new bonds Si44–H235 and Si55–H235. In HSE06's charge −1 it brings the new bond Si44–H235.", "At a level outside the gap of Si, one of the two charges would in time give its carrier to those bands. It stays at the defect here, since this thin cell's gap is wider or its own atoms hold it.", "Bare: In r²SCAN charge −2 lies 0.35 eV lower, by its relaxation alone, once the defect has moved to a site nearby, which isn't counted here.", "Bare: In HSE06 these atoms have left their sites in the clean stack, by up to 2.2 Å: in charge 0 and −1, Si92 and Si103. The energies and levels of such a charge include that rearrangement.", "Bare: In HSE06's charge 0 and −1 one of the stack's own H atoms has left its bond (Si103–H114), which makes another defect. Its energy and levels include that reaction.", "With the passivant: In HSE06 these atoms have left their sites in the clean stack, by up to 1.6 Å: in charge 0, Si92. The energies and levels of such a charge include that rearrangement.", "With the passivant: In charge 0 the atoms ended in different forms in HSE06 and r²SCAN, so part of their difference is one of structure.", "Bare: In a separate study of the same states, a cell of twice the area moved HSE06's level 0/−1 by +0.12 eV (11% of the gap). So the levels aren't converged to better than that."], "conventions": "Edges, levels and orbitals count from each functional's own valence edge of Si, where that layer comes nearest to the bare defect, though a lone interstitial inside that layer counts from the edge at its own place. A built-in field makes that edge vary with depth, which moves any energy that changes the charge. A binding energy is what it takes to remove the passivant, and a reaction energy is negative where passivation gives energy off. An energy at an edge or at mid-gap has the Fermi level there in Si, and each defect in its lowest held charge. Atoms keep their numbers in the clean stack, added ones follow those, and z runs across the layers. Each near atom is at its periodic image nearest the defect, so a bond may cross the cell's edge. An IAO charge is an atom's charge in our DFT code's intrinsic atomic orbitals.", "band_edges_eV": {"HSE06": {"Si": {"valence": 0.0, "conduction": 1.13}, "amorphous HfSiO₄": {"valence": -2.79, "conduction": 3.11}}, "HISS": {"Si": {"valence": 0.0, "conduction": 1.41}, "amorphous HfSiO₄": {"valence": -3.2, "conduction": 3.54}}, "TASK": {"Si": {"valence": 0.0, "conduction": 1.0}, "amorphous HfSiO₄": {"valence": -2.54, "conduction": 3.18}}, "r²SCAN": {"Si": {"valence": 0.0, "conduction": 0.76}, "amorphous HfSiO₄": {"valence": -2.24, "conduction": 2.51}}, "G₀W₀ from HSE06, in the bulk crystal, on HSE06's scale, with no like correction to the defect's levels": {"known_error": "G₀W₀'s edges aren't shown to be better than the hybrids'. It has no vertex terms or vibrations, its gap of Si is 1.41 eV, or 26% over the 1.12 measured at room temperature, and a start from r²SCAN made seven crystals' gaps 6 to 15% narrower.", "Si": {"valence": -0.55, "conduction": 0.86}}}, "binding_energy_eV": {"against 2 free H atoms": {"with both in charge 0": {"HSE06": 5.03, "HISS": 5.14, "r²SCAN": 5.08}, "with both in charge −1": {"HSE06": 5.02, "HISS": 5.18, "r²SCAN": 5.14}, "at the valence edge": {"HSE06": 5.03, "HISS": 5.14, "r²SCAN": 5.08}, "at mid-gap": {"HSE06": 5.03, "HISS": 5.14, "r²SCAN": 5.08}, "at the conduction edge": {"HSE06": 5.03, "HISS": 5.14, "r²SCAN": 5.08}}, "against 2 separate atoms of interstitial H, as found at one place 7.9 Å into the Si": {"at the valence edge, where HSE06 gives that the charge +1": {"HSE06": 2.24, "r²SCAN": 2.54}, "at mid-gap, where HSE06 gives that the charge +1": {"HSE06": 3.37, "r²SCAN": 3.3}, "at the conduction edge, where HSE06 gives that the charge −1": {"HSE06": 3.1, "r²SCAN": 3.24}}}, "reaction_energy_at_mid-gap_eV": {"exchanging atoms with H₂ molecules": {"HSE06": -0.5, "HISS": -0.62, "r²SCAN": -0.41}}, "effect on the gap of Si": {"bare, it is neutral across the gap; with the passivant, it is neutral across the gap": ["HSE06", "HISS", "TASK", "r²SCAN"]}, "lowest_held_charges_as_the_Fermi_level_rises_through_that_gap": {"bare": {"HSE06": ["0"], "HISS": ["0"], "TASK": ["0"], "r²SCAN": ["0"]}, "passivated": {"HSE06": ["0"], "HISS": ["0"], "TASK": ["0"], "r²SCAN": ["0"]}}, "charge_transition_levels_eV": {"passivated": {"+2/+1, which are never the lowest together in HSE06": {"r²SCAN": -0.41}, "+2/0": {"HSE06": -0.37, "HISS": -0.24, "TASK": -0.53, "r²SCAN": -0.42}, "+1/0, which are never the lowest together in HSE06": {"HISS": -0.33, "TASK": -0.57, "r²SCAN": -0.44}, "0/−1": {"HSE06": 1.38, "HISS": 1.66, "TASK": 1.17, "r²SCAN": 0.97}, "−1/−2": {"HSE06": 1.5, "HISS": 1.83, "TASK": 1.41, "r²SCAN": 1.22}}}, "agreement_of_the_functionals": {"spread_of_the_binding_energy_at_mid-gap": "0.11 eV, or 2% of HSE06's binding energy", "all_give_the_reaction_with_the_elements_one_sign": true}, "bare_at_mid-gap_in_HSE06": [{"charge": "0", "net_spin_moment_mu_B": 0, "atoms": [{"atom": "Si76", "bonds_angstrom": {"Si68": 2.342, "Si82": 2.349, "Si69": 2.385, "Si92": 2.416}, "bond_angles_degrees": [93.3, 103.1, 109.2, 109.7, 115.5, 125.1], "iao_charge": 0.01, "iao_charge_in_the_clean_stack": 0.0}, {"atom": "Si92", "bonds_angstrom": {"Si103": 2.283, "Si79": 2.373, "Si76": 2.416, "Si84": 2.522}, "bond_angles_degrees": [103.8, 108.1, 108.3, 110.4, 111.1, 114.6], "iao_charge": 0.0, "iao_charge_in_the_clean_stack": -0.09}, {"atom": "Si79", "bonds_angstrom": {"Si71": 2.315, "Si88": 2.343, "Si92": 2.373, "Si72": 2.395}, "bond_angles_degrees": [94.4, 105.0, 110.3, 110.9, 112.8, 123.4], "iao_charge": 0.0, "iao_charge_in_the_clean_stack": 0.01}, {"atom": "Si95", "bonds_angstrom": {"Si101": 2.332, "Si104": 2.344, "Si86": 2.404, "Si103": 2.429}, "bond_angles_degrees": [60.0, 88.1, 116.8, 121.0, 122.0, 128.1], "iao_charge": -0.17, "iao_charge_in_the_clean_stack": -0.12}, {"atom": "Si100", "bonds_angstrom": {"O111": 1.627, "O105": 1.732, "Si103": 2.406, "Si91": 2.46}, "bond_angles_degrees": [93.3, 94.3, 104.1, 114.0, 119.4, 127.5], "iao_charge": 0.99, "iao_charge_in_the_clean_stack": 1.0}, {"atom": "Si93", "bonds_angstrom": {"H114": 1.495, "Si88": 2.369, "Si85": 2.384, "Si102": 2.416}, "bond_angles_degrees": [100.9, 103.7, 106.4, 108.1, 113.8, 122.5], "iao_charge": 0.0, "iao_charge_in_the_clean_stack": -0.1}, {"atom": "Si103", "bonds_angstrom": {"Si92": 2.283, "Si104": 2.387, "Si100": 2.406, "Si95": 2.429}, "bond_angles_degrees": [58.3, 100.4, 105.7, 115.1, 129.1, 130.5], "iao_charge": -0.14, "iao_charge_in_the_clean_stack": 0.06}, {"atom": "H114", "bonds_angstrom": {"Si93": 1.495}, "iao_charge": -0.07, "iao_charge_in_the_clean_stack": -0.05}], "distances_across_the_defect_angstrom": {"Si92–Si79": 2.37, "Si76–Si92": 2.42, "Si76–Si79": 3.77, "Si92–Si95": 3.98, "Si76–Si95": 4.45, "Si79–Si95": 4.69}, "new_bonds_angstrom": {"Si76–Si92": 2.42, "Si79–Si92": 2.37, "Si93–H114": 1.5, "Si95–Si103": 2.43, "Si100–Si103": 2.41}, "broken_bonds_angstrom": {"Si92–Si100": 3.6, "Si93–Si103": 4.3, "Si103–H114": 3.24}, "largest_move_of_a_host_atom_angstrom": {"within 5 Å": 2.23, "beyond": 0.42}, "included_correction_for_periodic_images_eV": 0.0}], "passivated_in_HSE06": [{"charge": "+2", "net_spin_moment_mu_B": 0, "atoms": [{"atom": "H235", "bonds_angstrom": {"Si92": 1.514}, "iao_charge": -0.11}, {"atom": "H236", "bonds_angstrom": {"Si95": 1.506}, "iao_charge": -0.1}, {"atom": "Si76", "bonds_angstrom": {"Si82": 2.309, "Si69": 2.31, "Si68": 2.318}, "bond_angles_degrees": [115.1, 115.8, 120.9], "iao_charge_in_the_clean_stack": 0.0}, {"atom": "Si92", "bonds_angstrom": {"H235": 1.514, "Si103": 2.344, "Si84": 2.356, "Si100": 2.398}, "bond_angles_degrees": [96.9, 101.4, 109.8, 110.3, 117.5, 118.4], "iao_charge": 0.01, "iao_charge_in_the_clean_stack": -0.09}, {"atom": "Si79", "bonds_angstrom": {"Si71": 2.299, "Si88": 2.312, "Si72": 2.323}, "bond_angles_degrees": [116.6, 116.7, 120.1], "iao_charge": 0.2, "iao_charge_in_the_clean_stack": 0.01}, {"atom": "Si95", "bonds_angstrom": {"H236": 1.506, "Si101": 2.355, "Si86": 2.38, "Si104": 2.419}, "bond_angles_degrees": [95.0, 96.2, 97.5, 113.3, 116.3, 126.8], "iao_charge": -0.05, "iao_charge_in_the_clean_stack": -0.12}], "distances_across_the_defect_angstrom": {"Si92–Si95": 3.94, "Si76–Si92": 4.12, "Si92–Si79": 4.21, "Si76–Si95": 4.51, "Si76–Si79": 4.51, "Si79–Si95": 4.53}, "new_bonds_angstrom": {"Si92–H235": 1.51, "Si95–H236": 1.51}, "largest_move_of_a_host_atom_angstrom": {"beyond": 0.14}, "localised_orbitals": [{"eV": -0.11, "spin": "both", "filling": 0.0, "share_on_the_near_atoms": 0.59, "largest_shares": {"Si79": 0.18, "Si76": 0.18, "H235": 0.04, "Si53": 0.03}}, {"eV": 0.47, "spin": "both", "filling": 0.0, "share_on_the_near_atoms": 0.6, "largest_shares": {"Si79": 0.2, "Si76": 0.19, "Si78": 0.03, "Si73": 0.03}}], "included_correction_for_periodic_images_eV": 0.13}, {"charge": "+1", "net_spin_moment_mu_B": 1, "atoms": [{"atom": "H235", "bonds_angstrom": {"Si92": 1.503}, "iao_charge": -0.1}, {"atom": "H236", "bonds_angstrom": {"Si95": 1.501}, "iao_charge": -0.09}, {"atom": "Si76", "bonds_angstrom": {"Si69": 2.312, "Si82": 2.323, "Si68": 2.324}, "bond_angles_degrees": [112.4, 112.4, 119.3], "iao_charge": 0.08, "iao_charge_in_the_clean_stack": 0.0}, {"atom": "Si92", "bonds_angstrom": {"H235": 1.503, "Si103": 2.342, "Si84": 2.361, "Si100": 2.385}, "bond_angles_degrees": [97.3, 98.7, 108.9, 111.2, 118.1, 118.9], "iao_charge": 0.0, "iao_charge_in_the_clean_stack": -0.09}, {"atom": "Si79", "bonds_angstrom": {"Si71": 2.308, "Si72": 2.327, "Si88": 2.329}, "bond_angles_degrees": [113.2, 113.5, 118.0], "iao_charge": 0.06, "iao_charge_in_the_clean_stack": 0.01}, {"atom": "Si95", "bonds_angstrom": {"H236": 1.501, "Si101": 2.354, "Si86": 2.388, "Si104": 2.417}, "bond_angles_degrees": [95.1, 96.0, 97.0, 113.5, 116.8, 126.4], "iao_charge": -0.05, "iao_charge_in_the_clean_stack": -0.12}], "distances_across_the_defect_angstrom": {"Si92–Si95": 3.96, "Si76–Si92": 4.07, "Si92–Si79": 4.11, "Si76–Si79": 4.19, "Si76–Si95": 4.38, "Si79–Si95": 4.39}, "new_bonds_angstrom": {"Si92–H235": 1.5, "Si95–H236": 1.5}, "largest_move_of_a_host_atom_angstrom": {"within 5 Å": 0.3, "beyond": 0.08}, "hirshfeld_spins": {"Si79": 0.3, "Si76": 0.28}, "hyperfine_couplings_MHz": [{"atom": "Si79", "isotope": "Si-29", "isotropic": -87.9, "principal_values": [-166.7, -49.0, -48.0]}, {"atom": "Si76", "isotope": "Si-29", "isotropic": -88.7, "principal_values": [-162.2, -52.4, -51.5]}, {"atom": "Si92", "isotope": "Si-29", "isotropic": -32.4, "principal_values": [-41.7, -28.4, -27.0]}, {"atom": "H235", "isotope": "H-1", "isotropic": 7.7, "principal_values": [1.8, 5.7, 15.6]}], "localised_orbitals": [{"eV": 0.43, "spin": "down", "filling": 0.0, "share_on_the_near_atoms": 0.64, "largest_shares": {"Si76": 0.2, "Si79": 0.19, "H235": 0.05, "H236": 0.03}}, {"eV": 0.43, "spin": "up", "filling": 0.0, "share_on_the_near_atoms": 0.58, "largest_shares": {"Si76": 0.19, "Si79": 0.18, "Si73": 0.04, "Si78": 0.04}}, {"eV": 1.08, "spin": "down", "filling": 0.0, "share_on_the_near_atoms": 0.61, "largest_shares": {"Si76": 0.18, "H235": 0.04, "Si88": 0.03}}], "included_correction_for_periodic_images_eV": 0.03}, {"charge": "0", "net_spin_moment_mu_B": 0, "atoms": [{"atom": "H235", "bonds_angstrom": {"Si84": 1.496}, "iao_charge": -0.1}, {"atom": "H236", "bonds_angstrom": {"Si79": 1.485}, "iao_charge": -0.11}, {"atom": "Si76", "bonds_angstrom": {"Si82": 2.34, "Si68": 2.381, "Si69": 2.424, "Si92": 2.485}, "bond_angles_degrees": [96.5, 101.7, 103.9, 107.2, 120.0, 124.3], "iao_charge": 0.01, "iao_charge_in_the_clean_stack": 0.0}, {"atom": "Si92", "bonds_angstrom": {"Si95": 2.4, "Si103": 2.452, "Si100": 2.452, "Si76": 2.485}, "bond_angles_degrees": [90.9, 97.2, 101.6, 103.1, 107.5, 149.0], "iao_charge": -0.07, "iao_charge_in_the_clean_stack": -0.09}, {"atom": "Si79", "bonds_angstrom": {"H236": 1.485, "Si88": 2.317, "Si71": 2.327, "Si72": 2.327}, "bond_angles_degrees": [101.8, 104.9, 108.4, 111.9, 112.0, 116.6], "iao_charge": 0.11, "iao_charge_in_the_clean_stack": 0.01}, {"atom": "Si95", "bonds_angstrom": {"Si101": 2.347, "Si92": 2.4, "Si104": 2.406, "Si86": 2.415}, "bond_angles_degrees": [88.3, 88.4, 112.4, 117.0, 120.5, 121.8], "iao_charge": -0.13, "iao_charge_in_the_clean_stack": -0.12}, {"atom": "Si84", "bonds_angstrom": {"H235": 1.496, "Si89": 2.319, "Si75": 2.339, "Si74": 2.344}, "bond_angles_degrees": [106.9, 107.0, 108.3, 110.1, 112.0, 112.2], "iao_charge": 0.11, "iao_charge_in_the_clean_stack": 0.01}, {"atom": "O111", "bonds_angstrom": {"Si100": 1.609, "Hf178": 2.01}, "bond_angles_degrees": [156.5], "iao_charge": -0.84, "iao_charge_in_the_clean_stack": -0.84}], "distances_across_the_defect_angstrom": {"Si92–Si95": 2.4, "Si76–Si92": 2.49, "Si92–Si79": 3.63, "Si76–Si95": 3.94, "Si76–Si79": 3.94, "Si79–Si95": 4.47}, "new_bonds_angstrom": {"Si76–Si92": 2.49, "Si79–H236": 1.49, "Si84–H235": 1.5, "Si92–Si95": 2.4}, "broken_bonds_angstrom": {"Si84–Si92": 3.89, "O111–Hf196": 2.99}, "largest_move_of_a_host_atom_angstrom": {"within 5 Å": 1.62, "beyond": 0.39}, "included_correction_for_periodic_images_eV": 0.0, "near_atoms_angstrom": {"Si92": [-0.11, 0.94, 0.88], "H236": [1.14, 0.22, -0.77], "H235": [-1.64, -1.15, 0.81], "Si103": [0.77, -1.03, 2.04], "Si76": [-0.94, 2.0, -1.21], "Si79": [1.9, -0.7, -1.65], "Si84": [-2.41, -2.02, -0.13], "Si95": [1.72, 2.27, 1.68], "H114": [-0.23, -1.24, 3.12], "Si100": [-1.86, 1.49, 2.51], "Si71": [0.39, -1.98, -2.87], "Si68": [-2.31, 0.75, -2.71], "Si74": [-0.94, -3.29, -1.44], "Si88": [3.17, -1.99, -0.2], "Si104": [2.61, 0.3, 2.73], "Si75": [-3.74, -0.61, -1.43], "Si82": [-2.32, 3.58, -0.18], "Si69": [0.4, 3.39, -2.66], "Si72": [3.22, 0.79, -2.86], "Si96": [4.3, -0.48, 1.19], "O111": [-2.5, 0.59, 3.68], "Si101": [0.16, 3.66, 2.76], "Si86": [3.01, 3.47, 0.02], "Si89": [-3.8, -3.35, 1.17], "Hf178": [-3.95, -0.09, 4.9]}}, {"charge": "−1", "net_spin_moment_mu_B": 1, "atoms": [{"atom": "H235", "bonds_angstrom": {"Si79": 1.483}, "iao_charge": -0.08}, {"atom": "H236", "bonds_angstrom": {"Si95": 1.508}, "iao_charge": -0.07}, {"atom": "Si76", "bonds_angstrom": {"Si82": 2.341, "Si68": 2.356, "Si69": 2.408}, "bond_angles_degrees": [99.8, 104.0, 104.4], "iao_charge": -0.11, "iao_charge_in_the_clean_stack": 0.0}, {"atom": "Si92", "bonds_angstrom": {"Si100": 2.357, "Si103": 2.376, "Si84": 2.378}, "bond_angles_degrees": [104.0, 107.0, 113.4], "iao_charge": -0.2, "iao_charge_in_the_clean_stack": -0.09}, {"atom": "Si79", "bonds_angstrom": {"H235": 1.483, "Si88": 2.325, "Si71": 2.332, "Si72": 2.341}, "bond_angles_degrees": [104.2, 106.4, 108.4, 110.7, 112.0, 114.3], "iao_charge": 0.1, "iao_charge_in_the_clean_stack": 0.01}, {"atom": "Si95", "bonds_angstrom": {"H236": 1.508, "Si101": 2.35, "Si86": 2.392, "Si104": 2.406}, "bond_angles_degrees": [91.1, 95.0, 97.3, 113.7, 118.4, 126.0], "iao_charge": -0.06, "iao_charge_in_the_clean_stack": -0.12}], "distances_across_the_defect_angstrom": {"Si76–Si92": 3.04, "Si92–Si95": 3.75, "Si92–Si79": 3.78, "Si76–Si79": 3.82, "Si76–Si95": 4.04, "Si79–Si95": 4.36}, "new_bonds_angstrom": {"Si79–H235": 1.48, "Si95–H236": 1.51}, "largest_move_of_a_host_atom_angstrom": {"within 5 Å": 0.52, "beyond": 0.13}, "hirshfeld_spins": {"Si76": 0.27, "Si92": 0.18, "Si69": 0.08, "Si58": 0.05}, "hyperfine_couplings_MHz": [{"atom": "Si76", "isotope": "Si-29", "isotropic": -532.1, "principal_values": [-585.8, -508.5, -502.1]}, {"atom": "Si92", "isotope": "Si-29", "isotropic": -345.4, "principal_values": [-384.3, -327.1, -324.8]}, {"atom": "Si69", "isotope": "Si-29", "isotropic": -86.9, "principal_values": [-100.4, -82.4, -77.8]}, {"atom": "Si58", "isotope": "Si-29", "isotropic": -49.1, "principal_values": [-59.9, -44.5, -42.9]}], "localised_orbitals": [{"eV": 0.94, "spin": "up", "filling": 1.0, "share_on_the_near_atoms": 0.69, "largest_shares": {"Si92": 0.17, "Si69": 0.08, "Si58": 0.05}}], "included_correction_for_periodic_images_eV": 0.04}, {"charge": "−2", "net_spin_moment_mu_B": 0, "atoms": [{"atom": "H235", "bonds_angstrom": {"Si79": 1.489}, "iao_charge": -0.07}, {"atom": "H236", "bonds_angstrom": {"Si95": 1.512}, "iao_charge": -0.05}, {"atom": "Si76", "bonds_angstrom": {"Si82": 2.347, "Si69": 2.349, "Si68": 2.359}, "bond_angles_degrees": [98.9, 98.9, 104.2], "iao_charge": -0.27, "iao_charge_in_the_clean_stack": 0.0}, {"atom": "Si92", "bonds_angstrom": {"Si100": 2.306, "Si103": 2.342, "Si84": 2.358}, "bond_angles_degrees": [108.2, 111.4, 112.1], "iao_charge": -0.32, "iao_charge_in_the_clean_stack": -0.09}, {"atom": "Si79", "bonds_angstrom": {"H235": 1.489, "Si88": 2.326, "Si71": 2.334, "Si72": 2.351}, "bond_angles_degrees": [102.1, 107.5, 110.7, 111.5, 111.8, 112.7], "iao_charge": 0.1, "iao_charge_in_the_clean_stack": 0.01}, {"atom": "Si95", "bonds_angstrom": {"H236": 1.512, "Si101": 2.349, "Si86": 2.398, "Si104": 2.41}, "bond_angles_degrees": [90.5, 96.0, 99.4, 112.9, 118.4, 126.1], "iao_charge": -0.06, "iao_charge_in_the_clean_stack": -0.12}], "distances_across_the_defect_angstrom": {"Si76–Si92": 3.36, "Si76–Si79": 3.71, "Si92–Si95": 3.71, "Si92–Si79": 3.77, "Si76–Si95": 3.95, "Si79–Si95": 4.25}, "new_bonds_angstrom": {"Si79–H235": 1.49, "Si95–H236": 1.51}, "largest_move_of_a_host_atom_angstrom": {"within 5 Å": 0.31, "beyond": 0.13}, "localised_orbitals": [{"eV": 0.5, "spin": "both", "filling": 1.0, "share_on_the_near_atoms": 0.6, "largest_shares": {"Si92": 0.17, "Si76": 0.08, "Si100": 0.05, "H235": 0.04}}, {"eV": 1.24, "spin": "both", "filling": 1.0, "share_on_the_near_atoms": 0.7, "largest_shares": {"Si69": 0.07, "Si58": 0.04}}], "included_correction_for_periodic_images_eV": 0.16}], "hydrogen's_vibrations_in_r²SCAN": {"charge": "0", "stretches_with_only_that_bond's_atoms_moving_per_cm": [{"bond": "Si79–H236", "length_angstrom": 1.487, "with_H": {"harmonic": 2130, "anharmonic_fundamental": 2043}, "with_D": {"harmonic": 1533, "anharmonic_fundamental": 1487}}], "harmonic_modes_of_its_H_with_all_other_atoms_held_per_cm": [542, 575, 585, 591, 2080, 2100], "their_zero_point_energy_eV": {"H": 0.401, "D": 0.284}}, "higher_forms_with_the_passivant": {"charge +2": {"r²SCAN": [{"eV_higher": 0.27, "net_spin_moment_mu_B": 0, "new_bonds_angstrom": {"Si79–H235": 1.51, "Si95–H236": 1.51}}, {"eV_higher": 0.32, "net_spin_moment_mu_B": 0, "new_bonds_angstrom": {"Si76–H235": 1.5, "Si92–H236": 1.49}}, {"eV_higher": 0.61, "net_spin_moment_mu_B": 0, "new_bonds_angstrom": {"Si76–H235": 1.5, "Si79–H236": 1.49}}]}, "charge +1": {"r²SCAN": [{"eV_higher": 0.07, "net_spin_moment_mu_B": 1, "new_bonds_angstrom": {"Si79–H236": 1.49, "Si92–H235": 1.5}}, {"eV_higher": 0.13, "net_spin_moment_mu_B": 1, "new_bonds_angstrom": {"Si76–H235": 1.5, "Si92–H236": 1.49}}]}, "charge 0": {"HSE06": [{"eV_higher": 0.09, "net_spin_moment_mu_B": 0, "new_bonds_angstrom": {"Si79–H235": 1.48, "Si95–H236": 1.51}}], "r²SCAN": [{"eV_higher": 0.31, "net_spin_moment_mu_B": 0, "new_bonds_angstrom": {"Si92–H235": 1.49, "Si95–H236": 1.5}}, {"eV_higher": 0.45, "net_spin_moment_mu_B": 0, "new_bonds_angstrom": {"Si76–H235": 1.47, "Si95–H236": 1.5}}, {"eV_higher": 0.66, "net_spin_moment_mu_B": 0, "new_bonds_angstrom": {"Si79–H236": 1.48, "Si92–H235": 1.5}}, {"eV_higher": 0.84, "net_spin_moment_mu_B": 0, "new_bonds_angstrom": {"Si76–H235": 1.47, "Si79–H236": 1.48}}]}, "charge −1": {"r²SCAN": [{"eV_higher": 0.12, "net_spin_moment_mu_B": 1, "new_bonds_angstrom": {"Si92–H235": 1.5, "Si95–H236": 1.5}}, {"eV_higher": 0.16, "net_spin_moment_mu_B": 1, "new_bonds_angstrom": {"Si76–H235": 1.47, "Si95–H236": 1.5}}, {"net_spin_moment_mu_B": 1, "new_bonds_angstrom": {"Si76–H235": 1.48, "Si79–H236": 1.48}}]}, "charge −2": {"r²SCAN": [{"eV_higher": 0.04, "net_spin_moment_mu_B": 0, "new_bonds_angstrom": {"Si76–H235": 1.48, "Si79–H236": 1.49}}, {"eV_higher": 0.13, "net_spin_moment_mu_B": 0, "new_bonds_angstrom": {"Si76–H235": 1.48, "Si92–H236": 1.48}}, {"eV_higher": 0.22, "net_spin_moment_mu_B": 0, "new_bonds_angstrom": {"Si92–H235": 1.53, "Si95–H236": 1.5}}]}}, "charges_tried_and_not_held_with_the_passivant": {"r²SCAN": {"+4": "a hole lay in the stack's own filled states, wholly or in part", "+3": "a hole lay in the stack's own filled states, wholly or in part"}}, "run_times": ["r²SCAN relaxation in our DFT code, 30 runs (233 to 235 atoms): 93 to 1,264 s each on 16 vCPUs (AMD EPYC, AMD EPYC 9755, Intel Xeon, Intel Xeon 6975P-C, Intel Xeon Platinum 8259CL).", "search of the defect's forms with the learned potential PET-MAD, 7 runs (233 to 235 atoms): 201 to 474 s each on 16 vCPUs (AMD EPYC, Intel Xeon).", "r²SCAN single point with a search for lower states in our DFT code, 6 runs (234 to 235 atoms): 191 to 1,253 s each on 16 vCPUs (AMD EPYC, AMD EPYC 9755, Intel Xeon, Intel Xeon 6975P-C).", "r²SCAN rough single points on the proposed forms in our DFT code, 19 runs (233 to 235 atoms): 39 to 583 s each on 16 vCPUs (AMD EPYC, AMD EPYC 9755, Intel Xeon, Intel Xeon 6975P-C).", "r²SCAN relaxation in our DFT code, 137 runs (233 to 235 atoms): 12 to 56 s each on one H100.", "relaxations with a learned potential, and not DFT, 29 runs (233 to 235 atoms): 5 to 23 s each on one shared H100.", "r²SCAN single point with a search for lower states in our DFT code, 9 runs (233 to 235 atoms): 14 to 43 s each on one H100.", "HSE06 relaxation in our DFT code, 4 runs (234 to 235 atoms): 419 to 1,246 s each on 16 vCPUs (AMD EPYC, AMD EPYC 9755).", "HSE06 single point with a search for lower states in our DFT code (234 atoms): 46 s on one H200.", "HSE06 relaxation in our DFT code, 11 runs (233 to 235 atoms): 17 to 30 s each on one H100.", "HSE06 single point with a search for lower states in our DFT code, 7 runs (233 to 235 atoms): 44 to 50 s each on one H100.", "HISS single point with a search for lower states in our DFT code, 8 runs (233 to 235 atoms): 57 to 94 s each on one H100.", "TASK single point with a search for lower states in our DFT code, 7 runs (233 to 235 atoms): 15 to 24 s each on one H100.", "TASK single point with a search for lower states in our DFT code (234 atoms): 209 s on 16 vCPUs (AMD EPYC).", "r²SCAN displacements of hydrogen in our DFT code (235 atoms): 1,060 s on 16 vCPUs (AMD EPYC 9755).", "HSE06 single point with a search for lower states in our DFT code, 3 runs (235 atoms): 846 to 2,137 s each on 32 vCPUs (AMD EPYC, Intel Xeon)."]}